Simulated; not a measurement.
{"material": "amorphous Ni₅₀Ti₅₀", "nominal_atomic_percent": {"Ni": 50, "Ti": 50}, "how_its_cells_were_made": "The learned potential PET-MAD-S 1.6 cooled 6 melts of about 100 atoms (starting temperature 1600 to 1700 K) at 13 to 14 K/ps, with its pressure corrected to DFT's, to 45% of their starting temperature, and then to 300 K in a few ps. VASP, in r²SCAN at one k-point, without spin, then relaxed each glass's atoms and volume at 0 K. So fast a quench leaves more disorder than a real glass has, and the composition may really crystallise or unmix.", "cell": "Number 3 of 6. One cell's values scatter about the glass's.", "atoms_in_the_cell": {"Ni": 50, "Ti": 50}, "structure": {"method": "A learned potential's quench, relaxed in r²SCAN by VASP.", "cubic_cell_side_angstrom": 11.056, "positions_angstrom": {"Ni": [[2.86, 7.72, 3.8], [5.15, 5.95, 7.86], [3.9, 4.62, 9.66], [1.94, 5.53, 2.86], [2.01, 8.14, 5.98], [7.36, 2.91, 0.69], [10.07, 4.79, 4.41], [8.85, 6.37, 2.69], [9.57, 7.1, 7.49], [1.36, 7.79, 1.86], [6.16, 1.21, 8.38], [5.18, 8.53, 3.36], [1.1, 0.78, 2.35], [10.11, 0.13, 10.18], [1.68, 1.29, 4.85], [9.58, 8.8, 9.5], [0.58, 7.81, 10.65], [9.05, 4.32, 8.72], [5.82, 10.86, 4.47], [3.06, 3.16, 0.42], [2.87, 2.05, 9.19], [9.33, 3.71, 2.3], [4.84, 3.2, 7.68], [5.5, 3.18, 3.76], [9.68, 10.93, 2.91], [8.09, 0.72, 7.16], [2.88, 5.86, 5.54], [10.08, 3.64, 11.03], [7.97, 2.97, 4.79], [3.38, 3.6, 2.73], [3.6, 3.22, 5.37], [10.69, 8.89, 5.94], [6.9, 8.88, 5.09], [0.26, 4.22, 7.7], [0.92, 1.56, 11.01], [1.68, 6.06, 9.15], [10.66, 2.18, 9.03], [10.51, 0.4, 5.61], [3.37, 9.57, 7.6], [3.9, 7.24, 1.56], [5.11, 10.84, 2.34], [7.01, 7.07, 6.75], [7.38, 3.12, 7.22], [5.51, 8.39, 8.67], [10.12, 8.58, 2.81], [8.66, 10.19, 0.69], [7.16, 8.41, 10.89], [6.68, 6.6, 4.34], [5.08, 2.11, 1.58], [1.44, 10.53, 6.62]], "Ti": [[5.24, 4.49, 1.06], [9.69, 1.48, 1.1], [8.53, 5.22, 6.31], [5.09, 2.42, 10.13], [0.52, 6.19, 6.61], [1.71, 10.97, 9.2], [5.84, 10.14, 6.87], [2.44, 5.81, 0.44], [5.17, 9.22, 0.67], [10.78, 5.63, 1.46], [10.26, 2.06, 3.88], [3.21, 7.25, 8.04], [9.67, 2.73, 6.6], [4.78, 7.56, 5.71], [6.47, 6.92, 1.9], [1.14, 1.97, 7.1], [8.28, 11.01, 4.94], [6.57, 4.47, 9.01], [10.37, 6.06, 9.64], [8.92, 7.65, 4.78], [7.51, 9.48, 2.69], [9.3, 7.81, 0.69], [4.63, 10.63, 9.37], [7.28, 4.59, 3.16], [1.29, 3.98, 4.79], [6.58, 0.45, 0.4], [8.51, 9.11, 7.09], [7.69, 7.0, 9.06], [3.58, 1.34, 3.5], [8.02, 5.23, 0.24], [3.49, 9.97, 5.09], [10.24, 0.01, 7.92], [4.37, 5.69, 3.52], [5.13, 6.61, 10.37], [5.68, 4.65, 5.84], [1.22, 3.76, 9.93], [2.94, 9.58, 2.33], [0.41, 10.0, 0.86], [8.26, 2.18, 9.56], [3.18, 0.55, 0.51], [7.27, 1.58, 2.85], [3.63, 1.13, 6.96], [2.8, 4.38, 7.41], [0.5, 6.98, 4.04], [0.75, 10.05, 4.04], [6.0, 1.79, 5.71], [2.82, 8.73, 10.56], [7.6, 10.35, 9.29], [1.09, 3.18, 1.88], [0.61, 8.53, 8.22]]}}, "density": {"method": "The volume that VASP's r²SCAN gave after the learned potential's quench.", "known_error": "Against 31 measured amorphous metals it was 3% high on average, and its root-mean-square error in a change was 9%.", "g_per_cm3": 6.55}, "resistivity": {"method": "Calculated by the Kubo–Greenwood formula, in r²SCAN without spin, by our plane-wave PAW DFT code, at 500 eV on a shifted 3×3×3 mesh. The formula's delta function is broadened to a half-width of 0.1 eV at 1/e of its height. The conductivity is averaged over the axes. The structure is VASP's relaxed one, with no thermal motion, so the temperature enters only by the Fermi function. Spin–orbit coupling, localisation beyond the cell, and a real sample's impurities, voids and surfaces are left out.", "known_error": "It narrowly missed our bar on 93 measured amorphous metals with under 40% of Mn, Fe and Co. It was about 10% low on average, and the root-mean-square error of the logarithm was 26% (32% among films), against 53% for one constant. By a split made afterwards, the 71 that are based on transition metals give 21% against 28%, with 83% of clearly different pairs in the right order, where our bar is 85%. All ten that measure over 300 µΩ cm came out at 0.4 to 0.7 of that. Only one of the 93 held nitrogen, and none was a boride or phosphide of an early transition metal.", "cautions": ["Some of these results are doubtful; see the notes after them."], "at_300_k_microohm_cm": 220.0, "at_other_broadenings_microohm_cm": {"0.05 eV": 239.0, "0.2 eV": 206.0, "0.4 eV": 189.0}, "notes_on_the_results": {"cautions": ["In this cell, the program found no broadening at which the conductivity is level at 300 K.", "The ten checked alloys that were calculated at over 200 µΩ cm came out at 0.5 to 1.4 of their measured values, and mostly too low."]}}, "density_of_states": {"method": "Our sums over the same levels, in r²SCAN without spin, by our plane-wave PAW DFT code, each broadened by exp(−x²/s²) with s = 0.15 eV, and counting both spins.", "known_error": "It wasn't checked against measurements. A measured Sommerfeld coefficient is larger than the bare one, by the electrons' coupling to vibrations and spins.", "at_the_fermi_level_per_ev_and_atom": 0.85}, "run_times": ["r²SCAN ground state and Kubo–Greenwood sums in our DFT code (100 atoms): 309 s on 16 vCPUs (AMD EPYC)."]}